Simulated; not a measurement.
{"formula": "C20H14CdO10", "space_group": "P-1", "property": "band gap under pressure", "method": {"name": "r²SCAN+rVV10, from cells of slightly less and more volume with the shape and atoms relaxed, at 0 K", "program": "dft", "known_error": "In our tests of r²SCAN on nine mostly stiff crystals without moments, the gap's dE/d ln V was on average 1.0 eV from the measured one and its dE/dP 7 meV per GPa, though a soft crystal's error per GPa can be many times that."}, "notes": ["Its molecules, chains or layers are only weakly bound to one another, so the modulus, and any slope per GPa, is rough.", "The remaining notes are on the crystal's structure and ground state.", "In a crystal of molecules, the gap in r²SCAN+rVV10 was typically 35 to 45% narrower than by G₀W₀ in our tests."], "caution": "Some of these results are doubtful; see the notes after them.", "structure": {"cell": {"a": 6.608, "b": 6.716, "c": 10.401, "alpha": 94.42, "beta": 91.72, "gamma": 111.37}, "sites": [["Cd", "1a", 0, 0, 0], ["H", "2i", 0.0933, 0.6894, 0.4571], ["H", "2i", 0.1245, 0.6702, 0.9178], ["H", "2i", 0.1296, 0.424, 0.0846], ["H", "2i", 0.1578, 0.1961, 0.3718], ["H", "2i", 0.1702, 0.687, 0.6933], ["H", "2i", 0.226, 0.7096, 0.2347], ["H", "2i", 0.4557, 0.2512, 0.2226], ["C", "2i", 0.2308, 0.1986, 0.7514], ["C", "2i", 0.2548, 0.7119, 0.4962], ["C", "2i", 0.2985, 0.7115, 0.6267], ["C", "2i", 0.322, 0.2235, 0.4082], ["C", "2i", 0.3686, 0.2255, 0.5393], ["C", "2i", 0.3879, 0.735, 0.275], ["C", "2i", 0.4216, 0.7423, 0.4105], ["C", "2i", 0.4473, 0.2404, 0.8057], ["C", "2i", 0.4897, 0.2555, 0.3257], ["C", "2i", 0.4979, 0.2542, 0.949], ["O", "2i", 0.0058, 0.3063, 0.1155], ["O", "2i", 0.064, 0.1686, 0.8087], ["O", "2i", 0.2031, 0.1942, 0.6199], ["O", "2i", 0.3141, 0.6212, 0.0096], ["O", "2i", 0.3592, 0.1407, 0.0196]], "relaxed_in": "r²SCAN+rVV10", "starting_structure": "a measured one from the Crystallography Open Database"}, "values": {"gap_slope_with_pressure_meV_per_GPa": -50.2, "gap_slope_with_log_volume_eV": 0.91, "least_direct_gap_slope_with_log_volume_eV": 0.86, "hydrostatic_bulk_modulus_GPa": 18.1}, "ground_state": {"method": "r²SCAN+rVV10", "program": "dft", "energy_above_hull_meV_per_atom": 195, "band_gap_eV": 2.78, "magnetic_order": "none"}, "notes_on_the_results": {"notes": ["With 2% less and more volume (steps of 0.02 in ln V), and the shape and atoms relaxed, the pressure changes by +0.39 and −0.33 GPa, which is a bulk modulus of 18.1 GPa. Each 1% of volume changes a by 0.31%, b by 0.64% and c by 0.17%, and the angles too.", "The r²SCAN+rVV10 gap changes by −19 meV when squeezed and by +18 meV when stretched, so dE/d ln V is 0.91 eV and dE/dP is −50.2 meV per GPa.", "The least direct gap changes by −20 meV when squeezed and by +14 meV when stretched, so its dE/d ln V is 0.86 eV and its dE/dP is −47.2 meV per GPa.", "A slope of under 1 eV in the volume is within the method's error, so even its sign is unsure."]}, "run_times": {"this_property": ["r²SCAN+rVV10 relaxation in a fixed cell, 11 runs (45 atoms, 90 k-points): from 19 s (4 steps) to 2.2 min (10 steps) on 16 vCPUs, summing to 14 min.", "r²SCAN+rVV10 single point with band energies, 3 runs (45 atoms, 24 k-points, bands at 46 k-points): 6 to 14 s each on 16 vCPUs, summing to 34 s.", "Together these used 3.9 vCPU-hours."]}}